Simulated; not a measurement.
{"formula": "CaGaIO6", "space_group": "P-31c", "property": "Bader charges", "method": {"name": "r²SCAN, with Bader's analysis of the density", "program": "our DFT code", "known_error": "In our tests on over 100 crystals, our DFT code's and VASP's mean charges of an element differed by 0.01 e in the median, and by about 0.3 e at most, in perchlorates, where our DFT code's match a calculation with all the electrons."}, "notes": ["A Bader charge is not an oxidation state: in a salt it's usually smaller, and in an alloy it also counts how the atoms share the space.", "Our own script averages the atoms' charges, and gives any maximum of the density on a bond between two like atoms of a non-metal or metalloid to those atoms.", "The values leave out spin–orbit coupling.", "The remaining notes are on the crystal's structure and ground state.", "The gap in r²SCAN is typically 20 to 30% too narrow, by our tests."], "structure": {"cell": {"a": 5.095, "c": 10.083}, "sites": [["Ca", "2b", 0, 0, 0], ["Ga", "2c", "1/3", "2/3", 0.25], ["I", "2d", "2/3", "1/3", 0.25], ["O", "12i", 0.0146, 0.3779, 0.6444]], "relaxed_in": "r²SCAN", "starting_structure": "a calculated one from the Alexandria database"}, "values": {"mean_charges_e": {"Ca": 1.69, "Ga": 2.02, "I": 3.65, "O": -1.23}, "mean_basin_volumes_Å3": {"Ca": 12.3, "Ga": 7.0, "I": 8.4, "O": 14.3}}, "ground_state": {"method": "r²SCAN", "program": "our DFT code", "energy_above_hull_meV_per_atom": 0, "magnetic_order": "none"}, "run_times": {"this_property": ["Our DFT code, r²SCAN single point with Bader charges (18 atoms, 256 k-points): 14 s on 4 vCPUs (AMD EPYC)."]}}